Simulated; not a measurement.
{"formula": "PtAuTeO6", "space_group": "C2/c", "property": "relaxed structure and formation energy", "method": {"name": "r²SCAN", "program": "dft", "known_error": "On oxides and halides in our tests, it missed measured formation enthalpies by 0.07 eV per atom and volumes by 1% on average. Its competing phases and elements may have used one too. Put on one zero, their energies agreed within 0.13 meV per atom in nine of ten, but about one magnetic run in fifty ended in another state."}, "notes": ["A learned potential took the relaxation's first steps, and DFT finished it. No distortion of lower symmetry was looked for, except any that an order of spins or orbitals brings, so the crystal may be unstable against one.", "The values with spin–orbit coupling rest on a further run, with no atom moved and the spins started along c. All the others leave it out.", "The hull is built from a list of measured and predicted phases of these elements, in the same method. Most of those were relaxed by a learned potential and then loosely by DFT, which in a few left the potential's cell as it was.", "In our tests the cohesive energies of 22 transition metals missed by 0.4 eV per atom on average, and a compound carries its elements' errors in proportion.", "A label such as O1 counts that element's sites, in the structure's order.", "The formation energy is relative to fcc Pt, fcc Au, trigonal Te and O₂ molecules.", "Our list of phases has no other structure of this formula, so none was compared.", "Its gap is called direct or indirect in the zone of the magnetic cell, which is twice as large as the crystal's primitive cell and folds its bands.", "r²SCAN can choose the wrong magnetic order, or give one to a crystal that really has none."], "caution": "Some of these results are doubtful; see the notes after them.", "values": {"formation_energy_eV_per_atom": -0.592, "energy_above_hull_meV_per_atom": 57, "cohesive_energy_eV_per_atom": 3.75, "band_gap_eV": 0.58, "gap_is_direct": true, "least_direct_gap_eV": 0.58, "density_g_per_cm3": 8.9, "volume_Å3_per_atom": 12.76, "magnetic_order": "antiferromagnetic", "kind_of_order_is_decided_in_this_method": false, "net_moment_μB_per_formula_unit": 0.0, "formation_energy_with_spin_orbit_eV_per_atom": -0.595, "band_gap_with_spin_orbit_eV": 0.56, "dimensions_of_bonding": 3, "is_polar": false, "nearest_neighbours_Å": {"Te–O": 1.92, "Pt–O": 1.99, "Au–O": 2.17}, "neighbours": {"Pt": "6 O (2 at 1.99, 2 at 2.01 and 2 at 2.02 Å) [PtO₆ octahedron, angles 79 to 96°]", "Au": "6 O (2 at 2.17, 2 at 2.18 and 2 at 2.72 Å) [AuO₄ square, angles 84 to 96°; 2 more O at 3.27 Å]", "Te": "6 O (2 at 1.92, 2 at 1.98 and 2 at 1.99 Å) [TeO₆ octahedron, angles 81 to 95°]", "O1": "1 Te at 1.98 Å, 1 Pt at 2.01 Å and 1 Au at 2.18 Å", "O2": "1 Te at 1.99 Å, 1 Pt at 2.02 Å and 1 Au at 2.17 Å", "O3": "1 Te at 1.92 Å, 1 Pt at 1.99 Å (Te–O–Pt 101°) and 1 Au at 2.72 Å"}, "shortest_distances_of_other_pairs_Å": {"Pt–Au": 3.59}, "lowest_mixture_of_other_formulas": [{"formula": "TeO3", "space_group": "R-3c", "share_of_atoms": 0.444, "formation_energy_eV_per_atom": -0.932, "structure_is_from": "the Materials Project"}, {"formula": "PtO2", "space_group": "Pnnm", "share_of_atoms": 0.333, "formation_energy_eV_per_atom": -0.625, "structure_is_from": "the Materials Project"}, {"formula": "Au2O3", "space_group": "Fdd2", "share_of_atoms": 0.185, "formation_energy_eV_per_atom": -0.144, "structure_is_from": "the Materials Project"}, {"formula": "Au", "share_of_atoms": 0.037}], "energy_above_that_mixture_meV_per_atom": 57}, "structure": {"cell": {"a": 5.119, "b": 9.277, "c": 9.695, "beta": 94.05}, "sites": [["Pt", "4e", 0, 0.3737, 0.25], ["Au", "4a", 0, 0, 0], ["Te", "4e", 0, 0.7033, 0.25], ["O", "8f", 0.1548, 0.4595, 0.8604], ["O", "8f", 0.1891, 0.1474, 0.8648], ["O", "8f", 0.2005, 0.2214, 0.3566]], "relaxed_in": "r²SCAN", "before_relaxation": {"source": "a calculated one from the Alexandria database", "space_group": "P-31c", "cell": {"a": 5.301, "c": 9.709}, "sites": [["Pt", "2c", "1/3", "2/3", 0.25], ["Au", "2b", 0, 0, 0], ["Te", "2d", "2/3", "1/3", 0.25], ["O", "12i", 0.0045, 0.3669, 0.6373]]}}, "notes_on_the_results": {"notes": ["The crystal's relaxation began in space group P-31c with 18 atoms in the primitive cell, and didn't keep that symmetry.", "Through its 6 O, Pt shares edges with 3 Te, and corners with 6 Au. Through its 6 O, Au shares corners with 6 Pt and 6 Te. Through its 6 O, Te shares edges with 3 Pt, and corners with 6 Au.", "The magnetic order is undecided, since the states that were compared may fill their orbitals differently.", "Against the structure on which the magnetic orders were first compared, the lowest one's relaxation strains the crystal by up to 4.4% and shifts atoms by up to 0.39 Å.", "Spin–orbit coupling changes the gap by at most a third, and on average narrows the direct gaps by under a third of the least one, so the bands are taken not to be inverted by it. Its band edges weren't searched for again with spin–orbit coupling, so its gap with that may be too wide.", "Without a U, the gap in r²SCAN of a compound with moments on an open d shell can be several times too narrow."]}, "run_times": {"relaxation_and_ground_state": ["The learned potential PET-MAD, first guess at the structure, which DFT may not use (18 atoms): 17 s on 4 vCPUs (AMD EPYC).", "r²SCAN single point, 7 runs (18 atoms): from 9 s (108 k-points, light settings) to 20 s (108 k-points, spin-polarised, light settings) on 4 vCPUs (AMD EPYC), summing to 92 s.", "r²SCAN single point, 25 runs (spin-polarised): from 8 s (18 atoms, 75 k-points, light settings) to 4.0 min (72 atoms, 192 k-points) on 16 vCPUs (AMD EPYC), summing to 21 min.", "r²SCAN relaxation, 6 runs (spin-polarised): from 17 s (18 atoms, 196 k-points, 6 steps) to 2.4 min (36 atoms, 224 k-points, 6 steps) on 16 vCPUs (AMD EPYC), summing to 7.7 min.", "r²SCAN single point with band energies, 4 runs (36 atoms, spin-polarised): from 48 s (36 k-points, bands at 15 k-points) to 3.4 min (384 k-points, bands at 122 k-points) on 16 vCPUs (AMD EPYC), summing to 8.7 min.", "r²SCAN+SOC single point with band energies (36 atoms, 36 k-points, bands at 15 k-points): 7.4 min on 16 vCPUs (AMD EPYC).", "Together these used 12 vCPU-hours."]}}